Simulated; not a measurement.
{"material": "amorphous SiO₂/largely crystalline HfO₂ with an oxide layer of 75% P and 25% Al", "family": "dipole layers between amorphous silica and largely crystalline hafnia", "design": {"dopant": "P", "codopant": "Al", "share": 25}, "added_cations_1e14_per_cm2": {"Al": 1.81, "P": 5.44}, "method": "Learned potentials made this structure. NEP89 quenched the two films, and PET-MAD relaxed them, and then, with every mass set to 25 u, melted the middle of the stack at 5000 K, held it at 3200 K for 4.5 ps, cooled it to 1400 K in 9 ps and then to 100 K, and relaxed it. r²SCAN at 500 eV (PAW, Γ point, dipole correction) then relaxed it for up to 12 steps, towards 0.12 eV/Å. Atoms tagged 0 stayed where the potentials put them, and those tagged 2 moved as one body. The undoped stacks' and crystalline oxides' values were calculated beforehand in the DFT code, with the same PAW files. A threshold shift is the vacuum step of a blank, which is the same stack with a layer of HfO₂, less this stack's. In trials with P alone, no chain of bonds joined the silica to the hafnia in 3 of 16 cells. The shift of such a cell is that of two separate faces with the oxide between them, and not of a bonded gate stack.", "check_against_measurements": "This method missed its check: for six elements, differences between mean shifts were 0.32 V off, where 0.25 was allowed and predicting no change gives 0.44. That supports a large change's direction, and not its size. The other quantities are unchecked. Measured with Al alone, in other stacks: +40 mV for each 10¹⁴/cm² (Suarez-Segovia et al., IEEE Electron Device Letters), and +0.12 V for 0.56 nm of its oxide (Zheng et al., IEEE Transactions on Electron Devices, 2022). No measured shift was compared for P.", "limits": "There is no silicon channel, gate metal or fixed charge, and the layer was put at the interface by hand. The potentials have no explicit long-range electrostatics. PET-MAD's energies favour large dipoles more than r²SCAN's do, so it probably exaggerates differences between layers. The slab's free faces can set its gap. The melt's height is fixed by an assumed volume for each oxide, which the added thickness mostly repeats.", "note": "This is one small glass. Its step scatters from glass to glass by 0.6 to 1.2 V, depending on the layer, so only the mean of many is a prediction. A state's shares are as the DFT code divides it among the atoms, and another division would give other shares.", "zero_of_the_shifts": "The blank only adds HfO₂ to HfO₂, which should shift nothing, yet its vacuum step lies 0.26 ± 0.05 V from that of the stack with no layer, for an unknown cause. So the zero of these shifts is unsure by about that much, and those from the blank were mostly more negative than the measured ones.", "threshold_shift_of_all_cells_V": {"mean": -0.291, "standard_error": 0.093, "cells": 126, "mean_from_the_stack_with_no_layer": -0.027}, "r2SCAN": {"vacuum_step_hafnia_less_silica_eV": -2.258, "slab_gap_eV": 3.588, "highest_filled_state_shares": {"O": 0.94, "Si": 0.01, "Hf": 0.0, "P": 0.04, "Al": 0.0}, "lowest_empty_state_shares": {"O": 0.4, "Si": 0.0, "Hf": 0.59, "P": 0.0, "Al": 0.0}, "threshold_shift_V": 0.481, "largest_force_left_eV_per_angstrom": 1.05, "dopants": {"Al": {"effective_coordination_number": 3.94, "oxygen_bond_angstrom": 1.755, "share_of_its_oxygens_on_Si": 0.62, "share_of_its_oxygens_on_Hf": 0.75}, "P": {"effective_coordination_number": 3.9, "oxygen_bond_angstrom": 1.538, "share_of_its_oxygens_on_Si": 0.12, "share_of_its_oxygens_on_Hf": 0.83}}, "Si_O_Si_bridges": 41, "oxygens_on_one_Si": 14, "O_O_bonds": 0}, "structure_from_the_learned_potentials": {"cell_angstrom": [10.5, 10.5, 30.0], "elements": "O O Si O Si Si Si O O O O Si O O O O O O O Si O Si O Si O Si Si O O Si O Si O O O O O Si O O Si O Si Si O O Si O O O O Si Si O O O Si O Si O O O O O O O O Si O Si Si O O O O O Hf O O Hf Hf Hf O O Hf O O O O O Hf O O Hf Hf Hf Hf O O O O O Hf O Hf O O O Hf O O O O O O O Hf Hf Hf Hf Hf O Hf Hf O O O O O O Hf O O Hf O O O Hf O O Hf O O O P O O Al O Al O P O O O O P O O P O P O O O O O P O O", "tags": "10101110010010010110101010010010010000111011101000000100111001110110001011212111111121122221121212111121122121122222111111212111111121111221111111111111111111111111111111", "positions_angstrom": [[3.671, 1.376, 9.998], [4.858, 1.587, 7.6], [4.944, 6.832, 9.54], [4.294, 5.002, 6.679], [0.712, 3.33, 11.238], [3.289, 1.998, 11.436], [3.958, 7.157, 16.392], [9.667, 4.363, 6.083], [8.791, 8.791, 8.226], [3.684, 3.536, 11.706], [9.619, 6.216, 7.746], [8.195, 3.984, 6.704], [3.893, 5.927, 10.377], [8.882, 0.385, 5.132], [7.023, 5.058, 6.348], [10.206, 3.054, 10.015], [2.601, 3.229, 5.867], [4.095, 1.3, 12.688], [7.73, 2.089, 10.352], [2.325, 1.642, 5.968], [1.608, 8.835, 16.101], [7.65, 1.052, 5.978], [2.673, 6.613, 15.532], [9.894, 7.629, 8.483], [5.779, 8.959, 13.254], [5.708, 5.776, 6.936], [1.197, 8.036, 6.207], [3.297, 7.431, 17.853], [0.794, 8.129, 7.804], [0.125, 5.529, 6.653], [6.966, 10.044, 11.089], [8.999, 10.402, 8.232], [2.305, 1.253, 7.571], [3.222, 5.666, 12.895], [0.942, 1.291, 5.225], [7.701, 0.554, 7.53], [5.988, 5.991, 8.523], [3.509, 1.893, 8.478], [7.821, 7.811, 12.388], [5.714, 7.788, 10.643], [3.413, 4.102, 13.24], [0.524, 9.231, 5.354], [6.567, 8.634, 11.8], [6.053, 8.675, 14.831], [1.515, 4.729, 10.981], [8.339, 3.732, 8.301], [2.629, 5.884, 11.371], [3.242, 3.494, 8.487], [4.696, 9.592, 7.044], [5.389, 7.23, 6.274], [7.774, 2.646, 5.925], [4.857, 0.524, 6.343], [4.173, 8.086, 6.952], [8.267, 4.648, 10.742], [3.883, 7.493, 8.445], [3.593, 0.827, 5.359], [8.583, 3.363, 9.843], [8.984, 0.68, 12.372], [0.209, 7.555, 11.571], [1.544, 5.079, 7.313], [6.196, 0.616, 5.444], [0.789, 6.759, 17.175], [8.903, 5.686, 15.751], [10.075, 7.55, 10.088], [0.556, 6.672, 5.586], [9.22, 0.21, 9.788], [10.274, 3.581, 12.599], [10.387, 0.167, 5.712], [2.803, 8.039, 6.091], [2.924, 4.26, 7.082], [8.181, 0.651, 10.994], [10.269, 0.291, 7.322], [5.141, 2.802, 21.306], [8.407, 0.88, 21.974], [6.016, 4.434, 23.044], [3.31, 0.508, 16.46], [1.741, 6.18, 24.021], [7.65, 5.999, 20.625], [6.5, 2.26, 12.653], [1.379, 6.443, 19.036], [0.392, 2.81, 14.617], [8.53, 9.762, 16.98], [7.8, 0.936, 17.97], [8.37, 8.109, 21.89], [9.426, 0.931, 23.799], [8.632, 7.743, 17.458], [7.318, 4.529, 18.461], [6.014, 0.933, 23.052], [8.212, 2.681, 24.146], [3.07, 7.932, 23.983], [6.904, 6.186, 22.426], [9.084, 9.306, 14.828], [4.713, 3.482, 13.996], [1.741, 9.677, 24.025], [3.872, 7.834, 22.046], [6.904, 2.682, 22.427], [5.802, 3.293, 19.174], [8.21, 6.176, 24.142], [0.356, 8.095, 20.155], [9.893, 5.926, 19.437], [7.988, 5.15, 13.586], [6.654, 7.204, 18.772], [9.428, 4.432, 23.786], [7.491, 2.613, 20.293], [7.211, 6.253, 16.978], [3.066, 0.929, 23.972], [10.489, 2.674, 23.083], [2.907, 6.956, 20.165], [6.904, 9.683, 22.43], [8.513, 4.182, 22.007], [2.633, 6.054, 22.288], [8.209, 9.677, 24.152], [10.488, 6.179, 23.086], [10.488, 9.677, 23.094], [6.013, 7.933, 23.053], [0.701, 4.427, 24.859], [3.973, 4.466, 22.196], [4.121, 1.099, 22.19], [8.942, 7.431, 14.014], [8.755, 0.902, 19.732], [5.206, 0.728, 16.627], [4.489, 4.692, 19.463], [9.426, 7.932, 23.795], [8.696, 4.377, 19.944], [3.068, 4.433, 23.971], [5.044, 6.206, 21.453], [4.817, 8.56, 20.196], [4.547, 9.698, 22.396], [2.027, 9.575, 19.176], [5.179, 2.363, 17.67], [4.708, 6.654, 19.161], [4.215, 0.564, 20.149], [0.701, 0.932, 24.868], [8.599, 7.585, 19.646], [7.055, 7.4, 15.119], [8.91, 3.247, 14.94], [5.452, 1.288, 14.747], [1.74, 2.678, 24.019], [0.7, 7.926, 24.866], [8.698, 9.502, 19.215], [1.703, 10.476, 17.404], [1.697, 1.856, 18.418], [9.989, 2.867, 19.08], [2.743, 2.738, 22.186], [8.124, 4.537, 15.014], [1.482, 4.38, 18.762], [9.984, 6.337, 12.411], [9.911, 10.261, 13.501], [5.368, 9.904, 18.234], [9.048, 4.867, 12.219], [10.39, 8.776, 12.598], [1.114, 9.452, 20.416], [2.06, 9.311, 21.681], [5.133, 6.168, 16.941], [0.39, 7.085, 14.722], [2.127, 3.547, 14.032], [0.84, 3.084, 18.2], [1.655, 2.026, 11.506], [0.188, 0.155, 20.485], [5.208, 9.981, 19.725], [6.824, 4.48, 15.772], [5.304, 2.084, 13.467], [0.422, 0.95, 14.32], [6.667, 9.824, 15.852], [0.531, 3.227, 16.704], [1.801, 7.28, 11.41], [4.612, 8.352, 15.538], [1.311, 7.364, 15.859], [6.569, 10.296, 20.439], [10.269, 0.134, 17.165]]}, "structure_after_r2SCAN": {"cell_angstrom": [10.5, 10.5, 30.0], "elements": "O O Si O Si Si Si O O O O Si O O O O O O O Si O Si O Si O Si Si O O Si O Si O O O O O Si O O Si O Si Si O O Si O O O O Si Si O O O Si O Si O O O O O O O O Si O Si Si O O O O O Hf O O Hf Hf Hf O O Hf O O O O O Hf O O Hf Hf Hf Hf O O O O O Hf O Hf O O O Hf O O O O O O O Hf Hf Hf Hf Hf O Hf Hf O O O O O O Hf O O Hf O O O Hf O O Hf O O O P O O Al O Al O P O O O O P O O P O P O O O O O P O O", "tags": "10101110010010010110101010010010010000111011101000000100111001110110001011212111111121122221121212111121122121122222111111212111111121111221111111111111111111111111111111", "positions_angstrom": [[3.685, 1.323, 9.969], [4.858, 1.587, 7.6], [4.919, 6.804, 9.492], [4.294, 5.002, 6.679], [0.731, 3.274, 11.17], [3.281, 1.904, 11.406], [3.677, 6.903, 15.996], [9.667, 4.363, 6.083], [8.791, 8.791, 8.226], [3.645, 3.441, 11.717], [9.619, 6.216, 7.746], [8.195, 3.984, 6.704], [3.942, 5.888, 10.404], [8.882, 0.385, 5.132], [7.023, 5.058, 6.348], [10.226, 3.064, 9.94], [2.601, 3.229, 5.867], [4.102, 1.181, 12.62], [7.783, 2.082, 10.356], [2.325, 1.642, 5.968], [1.062, 8.548, 15.843], [7.65, 1.052, 5.978], [2.235, 6.349, 15.394], [9.894, 7.629, 8.483], [5.707, 8.85, 12.973], [5.708, 5.776, 6.936], [1.197, 8.036, 6.207], [3.327, 7.62, 17.396], [0.794, 8.129, 7.804], [0.125, 5.529, 6.653], [6.987, 10.092, 11.011], [8.999, 10.402, 8.232], [2.305, 1.253, 7.571], [3.215, 5.543, 12.926], [0.942, 1.291, 5.225], [7.701, 0.554, 7.53], [5.988, 5.991, 8.523], [3.509, 1.893, 8.478], [7.783, 7.754, 12.047], [5.66, 7.874, 10.449], [3.304, 3.964, 13.252], [0.524, 9.231, 5.354], [6.537, 8.645, 11.564], [5.795, 8.355, 14.497], [1.541, 4.677, 10.972], [8.339, 3.732, 8.301], [2.672, 5.811, 11.388], [3.242, 3.494, 8.487], [4.696, 9.592, 7.044], [5.389, 7.23, 6.274], [7.774, 2.646, 5.925], [4.857, 0.524, 6.343], [4.173, 8.086, 6.952], [8.262, 4.613, 10.778], [3.883, 7.493, 8.445], [3.593, 0.827, 5.359], [8.596, 3.371, 9.83], [9.037, 0.641, 12.358], [0.262, 7.492, 11.531], [1.544, 5.079, 7.313], [6.196, 0.616, 5.444], [0.616, 6.537, 17.259], [8.643, 4.908, 16.294], [10.131, 7.576, 10.072], [0.556, 6.672, 5.586], [9.279, 0.205, 9.781], [10.264, 3.453, 12.521], [10.387, 0.167, 5.712], [2.803, 8.039, 6.091], [2.924, 4.26, 7.082], [8.235, 0.649, 10.962], [10.269, 0.291, 7.322], [4.503, 2.55, 20.905], [7.828, 0.65, 21.583], [5.409, 4.184, 22.625], [2.938, 0.238, 16.043], [1.134, 5.93, 23.602], [6.973, 5.75, 20.196], [6.372, 2.447, 12.556], [0.762, 6.053, 19.123], [0.265, 2.615, 14.501], [8.093, 9.492, 16.7], [7.225, 0.684, 17.559], [7.765, 7.844, 21.499], [8.819, 0.681, 23.379], [8.292, 7.46, 17.163], [6.623, 4.278, 18.126], [5.407, 0.683, 22.632], [7.605, 2.431, 23.726], [2.464, 7.682, 23.563], [6.297, 5.936, 22.006], [8.803, 9.207, 14.634], [4.494, 3.244, 14.081], [1.134, 9.427, 23.605], [3.302, 7.617, 21.646], [6.298, 2.432, 22.007], [5.119, 3.082, 18.827], [7.603, 5.926, 23.722], [-0.196, 7.888, 19.9], [9.292, 5.648, 19.316], [8.36, 5.134, 13.783], [6.197, 7.005, 18.303], [8.821, 4.182, 23.366], [6.866, 2.365, 19.893], [6.81, 5.949, 16.636], [2.46, 0.68, 23.552], [9.883, 2.424, 22.663], [2.454, 6.903, 19.735], [6.298, 9.434, 22.01], [7.897, 3.954, 21.592], [1.922, 5.781, 21.787], [7.603, 9.428, 23.732], [9.882, 5.929, 22.666], [9.881, 9.427, 22.675], [5.407, 7.683, 22.633], [0.094, 4.177, 24.439], [3.354, 4.219, 21.752], [3.495, 0.831, 21.769], [8.761, 7.376, 13.698], [8.199, 0.683, 19.306], [4.827, 0.484, 16.318], [3.816, 4.509, 19.117], [8.82, 7.682, 23.375], [8.047, 4.1, 19.535], [2.462, 4.183, 23.551], [4.42, 5.946, 21.108], [4.498, 8.305, 19.9], [3.967, 9.456, 22.04], [1.42, 9.369, 18.755], [4.549, 2.1, 17.357], [4.268, 6.473, 18.758], [3.615, 0.236, 19.756], [0.094, 0.682, 24.448], [8.048, 7.354, 19.306], [6.886, 7.139, 14.78], [8.735, 2.87, 14.748], [5.589, 1.116, 14.58], [1.133, 2.429, 23.6], [0.093, 7.676, 24.447], [8.092, 9.268, 18.91], [1.238, 10.292, 16.956], [1.233, 1.573, 18.197], [9.432, 2.598, 18.71], [2.111, 2.484, 21.779], [8.057, 4.184, 15.044], [0.958, 4.042, 18.759], [9.999, 6.271, 12.288], [9.846, 10.146, 13.507], [4.894, 9.661, 17.886], [9.096, 4.776, 12.232], [10.368, 8.64, 12.643], [0.554, 9.275, 20.016], [1.513, 9.173, 21.287], [4.723, 5.758, 16.513], [-0.2, 6.612, 14.906], [1.974, 3.432, 13.979], [0.387, 2.808, 18.015], [1.639, 1.944, 11.438], [-0.39, -0.044, 20.116], [4.707, 9.746, 19.358], [6.565, 4.236, 15.303], [5.267, 2.025, 13.405], [0.398, 0.707, 14.46], [6.225, 9.422, 15.655], [0.283, 3.077, 16.505], [1.85, 7.216, 11.441], [4.303, 7.847, 14.859], [0.898, 7.046, 15.829], [6.015, 10.204, 20.076], [9.768, -0.05, 17.047]]}, "run_times": ["melt and quench of 2 cells with the learned potential PET-MAD, 64 runs (170 atoms): 2,314 to 6,516 s each on 4 vCPUs (AMD EPYC, Intel Xeon).", "r²SCAN relaxation, 128 runs (170 atoms): 113 to 1,440 s each on 16 vCPUs (AMD EPYC, Intel Xeon).", "HSE06 single point, 3 runs (170 atoms): 576 to 967 s each on 16 vCPUs (AMD EPYC, Intel Xeon)."]}